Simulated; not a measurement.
{"formula": "NaLiCdTe2", "space_group": "P3m1", "property": "relaxed structure and formation energy", "method": {"name": "r²SCAN+rVV10", "program": "dft"}, "notes": ["A learned potential took the relaxation's first steps, and DFT finished it. No distortion of lower symmetry was looked for, except any that an order of spins or orbitals brings, so the crystal may be unstable against one.", "The values with spin–orbit coupling rest on a further run, with no atom moved. All the others leave it out.", "The hull is built from a list of measured and predicted phases of these elements, in the same method. Most of those were relaxed by a learned potential and then loosely by DFT, which in a few left the potential's cell as it was.", "A label such as Te1 counts that element's sites, in the structure's order.", "The formation energy is relative to bcc Na, bcc Li, hcp Cd and trigonal Te.", "Our list of phases has no other structure of this formula, so none was compared.", "The gap in r²SCAN+rVV10 is typically 20 to 30% too narrow, by our tests.", "With spin–orbit coupling a gap in r²SCAN+rVV10 is usually too narrow, so it needn't be nearer the real one than the gap without."], "values": {"formation_energy_eV_per_atom": -0.916, "energy_above_hull_meV_per_atom": 0, "cohesive_energy_eV_per_atom": 2.73, "band_gap_eV": 1.52, "gap_is_direct": true, "least_direct_gap_eV": 1.52, "density_g_per_cm3": 4.71, "volume_Å3_per_atom": 28.06, "magnetic_order": "none", "formation_energy_with_spin_orbit_eV_per_atom": -0.91, "band_gap_with_spin_orbit_eV": 1.26, "least_direct_gap_with_spin_orbit_eV": 1.26, "dimensions_of_bonding": 3, "is_polar": true, "nearest_neighbours_Å": {"Li–Te": 2.78, "Cd–Te": 2.79, "Na–Te": 3.15}, "neighbours": {"Na": "6 Te (3 at 3.15 and 3 at 3.37 Å) [NaTe₆ octahedron, angles 86 to 94°]", "Li": "4 Te (3 at 2.78 and 1 at 3.08 Å) and 3 Cd at 3.32 Å [LiTe₄ tetrahedron, uneven bonds]", "Cd": "4 Te (1 at 2.79 and 3 at 2.87 Å) and 3 Li at 3.32 Å [CdTe₄ tetrahedron]", "Te1": "3 Cd at 2.87 Å, 1 Li at 3.08 Å and 3 Na at 3.37 Å", "Te2": "3 Li at 2.78 Å, 1 Cd at 2.79 Å and 3 Na at 3.15 Å"}, "shortest_distances_of_other_pairs_Å": {"Na–Li": 3.64}, "lowest_mixture_of_other_formulas": [{"formula": "NaLiTe", "space_group": "Pnma", "share_of_atoms": 0.6, "formation_energy_eV_per_atom": -1.166, "structure_is_from": "the Materials Project"}, {"formula": "CdTe", "space_group": "F-43m", "share_of_atoms": 0.4, "formation_energy_eV_per_atom": -0.517, "structure_is_from": "the Materials Project"}], "energy_above_that_mixture_meV_per_atom": -10}, "structure": {"cell": {"a": 4.604, "c": 7.642}, "sites": [["Na", "1a", 0, 0, 0], ["Li", "1b", "1/3", "2/3", 0.3257], ["Cd", "1c", "2/3", "1/3", 0.586], ["Te", "1b", "1/3", "2/3", 0.7292], ["Te", "1c", "2/3", "1/3", 0.2213]], "relaxed_in": "r²SCAN+rVV10", "before_relaxation": {"source": "a calculated one, made by putting other elements into a structure from the Materials Project or the Crystallography Open Database and relaxing it with the learned potential PET-OMat", "space_group": "P3m1", "cell": {"a": 4.663, "c": 7.804}, "sites": [["Na", "1a", 0, 0, 0], ["Li", "1b", "1/3", "2/3", 0.3227], ["Cd", "1c", "2/3", "1/3", 0.5774], ["Te", "1b", "1/3", "2/3", 0.7173], ["Te", "1c", "2/3", "1/3", 0.2164]]}}, "notes_on_the_results": {"notes": ["Through its 6 Te, Na shares edges with 6 Na, 3 Li and 3 Cd, and corners with 6 Li and 6 Cd. Through its 4 Te, Li shares edges with 3 Na and 3 Cd, and corners with 6 Na and 6 Li (Li–Te–Li 112°). Through its 4 Te, Cd shares edges with 3 Na and 3 Li, and corners with 6 Na and 6 Cd (Cd–Te–Cd 106°).", "The relaxed crystal is itself among the listed phases, one built by analogy with a form of NaLiCdS₂.", "No moments survive from a start with parallel spins.", "The band gap is direct, at Γ."], "on_the_method": {"known_error": "On compounds with a large volume per atom in our tests, it missed measured formation enthalpies by 0.06 eV per atom and volumes by 1.7% on average. Its competing phases and elements may have used any of our builds. Put on one zero, their energies agreed within 0.13 meV per atom in nine of ten, but about one magnetic run in fifty ended in another state."}}, "run_times": {"relaxation_and_ground_state": ["The learned potential PET-MAD, first guess at the structure, which DFT may not use (5 atoms): 13 s on 4 vCPUs (AMD EPYC).", "r²SCAN+rVV10 single point, 3 runs (5 atoms): from 6 s (75 k-points) to 12 s (320 k-points) on 4 vCPUs, summing to 26 s.", "r²SCAN+rVV10 relaxation (5 atoms, 75 k-points, 5 steps): 9 s on 4 vCPUs (Intel Xeon).", "r²SCAN+rVV10 single point with band energies, 2 runs (5 atoms, 75 k-points): 6 s (bands at 7 k-points) and 13 s (bands at 68 k-points) on 4 vCPUs (Intel Xeon).", "r²SCAN+rVV10+SOC single point with band energies (5 atoms, 75 k-points, bands at 8 k-points): 13 s on 4 vCPUs (Intel Xeon).", "r²SCAN+rVV10+SOC single point with band energies (5 atoms, 75 k-points, with a search for the band edges over many further k-points): 7 s on 16 vCPUs (AMD EPYC).", "Together these used 7.2 vCPU-minutes."]}}